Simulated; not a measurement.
{"formula": "CaCu3Pt4O12", "space_group": "Im-3", "property": "effective masses", "method": {"name": "r²SCAN without spin–orbit coupling or phonons, as the bare bands' conductivity masses, averaged over each edge's carriers at 300 K", "program": "The DFT code and BoltzTraP2 26.3.1", "known_error": "We have no test on magnets, whose masses depend strongly on the functional."}, "notes": ["The distance to the next band is the least at one k-point, among the states within 0.1 eV of the edge.", "The masses are averaged over magnetic domains.", "Spin–orbit coupling on its heavy atoms can change the masses markedly.", "The moments are held in their order, which a real crystal may have lost at 300 K. Another order, even of nearly the same energy, can halve or double a heavy mass.", "The remaining notes are on the crystal's structure and ground state.", "The measured crystal that matches it was made under high pressure, and may be only metastable at normal pressure.", "r²SCAN binds monovalent Cu in oxides too weakly against divalent Cu and the metal, by about 0.1 eV for each Cu atom in our test against measurement. So it makes Cu₂O unstable against CuO and Cu, though the real one is stable.", "A non-collinear magnetic order, of which none was calculated, may be lower.", "r²SCAN can choose the wrong magnetic order, or give one to a crystal that really has none."], "caution": "Some of these results are doubtful; see the notes after them.", "structure": {"cell": {"a": 7.503}, "sites": [["Ca", "2a", 0, 0, 0], ["Cu", "6b", 0, 0.5, 0.5], ["Pt", "8c", 0.25, 0.25, 0.25], ["O", "24g", 0, 0.1687, 0.3062]], "relaxed_in": "r²SCAN", "starting_structure": "a measured one from the Crystallography Open Database"}, "values": {"electron_mass_mₑ": 1.3, "electron_density_of_states_mass_mₑ": 2.4, "effective_density_of_conduction_states_at_300_K_per_cm3": 9.5e+19, "distance_to_the_next_conduction_band_of_its_spin_eV": 0.0, "hole_mass_mₑ": 2.8, "hole_density_of_states_mass_mₑ": 10, "effective_density_of_valence_states_at_300_K_per_cm3": 8e+20, "distance_to_the_next_valence_band_of_its_spin_eV": 0.0}, "ground_state": {"method": "r²SCAN", "program": "dft", "energy_above_hull_meV_per_atom": 38, "magnetic_order": "antiferromagnetic"}, "notes_on_the_results": {"notes": ["HSE06 puts a band edge in another valley, so the masses may differ from these.", "The gap of these bands, 0.69 eV, is well under HSE06's, 2.01, but HSE06 can overstate the gaps of such compounds, so either may be the nearer.", "The magnetic cell is twice as large as the crystal's primitive cell. That folds the bands, so the next band can be the same one, brought from another wavevector.", "The remaining notes are on the crystal's structure and ground state.", "Without a U, the gap in r²SCAN of a compound with moments on an open d shell can be several times too narrow."]}, "run_times": {"this_property": ["r²SCAN single point with band energies, 11 runs (40 atoms, 108 k-points, spin-polarised): from 57 s (bands at 1 k-point) to 4.3 min (bands at 160 k-points) on 16 vCPUs, summing to 36 min.", "BoltzTraP2, band interpolation and Boltzmann transport (40 atoms, 34 bands, 671 irreducible k-points): 43 s on 4 vCPUs (AMD EPYC).", "Together these used 9.7 vCPU-hours."]}}